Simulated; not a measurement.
{"formula": "Ca2CoNi3As4", "space_group": "P-4m2", "property": "orbital make-up of the electronic states", "method": {"name": "r²SCAN, with Löwdin's projections of the states", "program": "our DFT code", "known_error": "In our tests on 61 crystals, our DFT code and VASP agreed within 0.05 eV on a centre and 1 point on a share nine times in ten, but another choice of orbitals often changes a share by 10 to 60% of itself, and typically moves a centre by 0.1 eV, or by 0.3 for an early metal's d and 0.7 for a metal's p."}, "notes": ["Our DFT code projects the states on free atoms' orbitals, made orthogonal by Löwdin's method, and our own script averages over energy, so counts and shares are approximate.", "A shell's centre is the mean energy of the middle 80% of its filled states, over all its element's atoms, and its marks are the means around their 10% and 90% points. Its count includes its share of the bonds, so a formally empty shell has one too.", "Energies are from the Fermi level, and states are counted down to −12 eV, or −17 for As 4s and As 4p. A shell may have gaps between its marks, so its centre is a mean and needn't be a level. Weight in a distant band can pull a mark far out, and the centre too.", "Densities of states are of both spins, and are converged to about 5%, except beside narrow peaks and in dips. Those at the Fermi level are averaged over about 0.1 eV, so beside a steep edge they take in its tail.", "The rest of the states lies in shells that aren't named, such as most elements' outer s, or in no orbital, as between the atoms. Most metals' empty p shells aren't projected on, so their neighbours' counts and shares take in part of that weight.", "The empty d shell of Ca is projected on for the shares, and not for the counts.", "The d shell of Ca is wide enough to take in part of the neighbours' states, so its weight at the Fermi level can be too high.", "The remaining notes are on the crystal's structure and ground state.", "r²SCAN puts the magnetic metals Cr, Fe and Co too low in energy beside many of their compounds, so one that has been made can seem unstable, most of all where that element is among its competing phases.", "r²SCAN can give a metal moments that are too large, or that the real one lacks, and can choose the wrong order."], "caution": "The crystal's structure or ground state is in some doubt; see the notes after the results.", "values": {"filled_shells": {"Co 3d": {"electrons_per_atom": 7.9, "centre_eV": -2.11, "lower_mark_eV": -4.1, "upper_mark_eV": -0.6}, "Ni 3d": {"electrons_per_atom": 8.9, "centre_eV": -2.17, "lower_mark_eV": -4.0, "upper_mark_eV": -1.0}, "As 4s": {"electrons_per_atom": 1.7, "centre_eV": -11.75, "lower_mark_eV": -13.4, "upper_mark_eV": -6.5}, "As 4p": {"electrons_per_atom": 4.0, "centre_eV": -4.14, "lower_mark_eV": -6.4, "upper_mark_eV": -1.1}}, "states_at_the_fermi_level_per_eV_per_atom": 0.43, "mean_states_per_eV_per_atom_in_ranges_from_the_fermi_level": {"−1.5 to 0 eV": 0.82, "−0.3 to 0 eV": 0.47, "0 to 0.3 eV": 0.45, "0 to 1.5 eV": 0.4}, "shares_at_the_fermi_level_percent": {"Ni 3d": 30, "As 4p": 29, "Co 3d": 19, "Ca 3d": 11, "As 4s": 4, "the rest": 7}, "states_at_the_fermi_level_per_eV_per_atom_of_its_element": {"Ca 3d": 0.23, "Co 3d": 0.83, "Ni 3d": 0.43, "As 4s": 0.039, "As 4p": 0.31}}, "structure": {"cell": {"a": 4.104, "c": 9.62}, "sites": [["Ca", "2g", 0, 0.5, 0.2495], ["Co", "1a", 0, 0, 0], ["Ni", "1b", 0.5, 0.5, 0], ["Ni", "2g", 0, 0.5, 0.6218], ["As", "1c", 0.5, 0.5, 0.5], ["As", "1d", 0, 0, 0.5], ["As", "2g", 0, 0.5, 0.8676]], "relaxed_in": "r²SCAN", "starting_structure": "a calculated one from the Alexandria database"}, "ground_state": {"method": "r²SCAN", "program": "our DFT code", "energy_above_hull_meV_per_atom": 12, "magnetic_order": "ferromagnetic", "kind_of_order_is_decided_in_this_method": false}, "notes_on_the_results": {"notes": ["Within 1.5 eV of the Fermi level the density of states, per eV and atom and averaged over about 0.1 eV, is highest (1.22) at −1.20 eV. It stays above half of that from −2.68 to −0.48 eV, which reaches beyond those 1.5 eV. Within 1.5 eV of the Fermi level it is lowest (0.22) at the upper end of that range.", "The remaining notes are on the crystal's structure and ground state.", "The magnetic order is undecided, since the lowest states are too close to rank with confidence."]}, "run_times": {"this_property": ["Our DFT code, r²SCAN single point with density of states, 4 runs (10 atoms, 1,792-point k-mesh for the density of states, spin-polarised): from 72 s (324 k-points) to 1.9 min (1,014 k-points) on 16 vCPUs (AMD EPYC), summing to 6.4 min.", "Of these, the runs added for the analysis of the shells (methods run: r²SCAN) used 50 vCPU-minutes.", "Of these, the runs added for the analysis of the Fermi level (methods run: r²SCAN) used 53 vCPU-minutes.", "A calculation may also rest on runs that weren't added for it."]}}